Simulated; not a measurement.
{"fragment": "P(CH3)2", "formula": "PC2H6", "face": "θ-CuAl₂(001)", "about": "Part of a network of reactions for the thermal atomic layer deposition of CuAl2 on itself. The slab was cut from the crystal at rev-vdW-DF2's lattice (a = 6.044, c = 4.870 Å), and is 7.1 Å thick, with its lowest 55% of atoms held and Al outermost. In rev-vdW-DF2 it had the lowest surface energy of 29 endings of 9 low-index faces that aren't polar, each in its smallest cell, at chemical potentials midway between those of the film's equilibria with its two neighbouring solids. In rev-vdW-DF2's tests of this slab with Cl, CO and an adatom, a finer k-mesh than the energies' moved an energy of adsorption by up to 0.07 eV (5.8%), a wider cell (where the site was the same) by 0.02 eV (1.8%), and more held layers by 0.10 eV (8.0%), where the percentages are of those energies' mean size. The film is taken to be this form of the crystal, though it may grow in another, or be amorphous.", "method": "Plane-wave PAW DFT. rev-vdW-DF2 made the structures and vibrations, from starts that learned potentials proposed, and r²SCAN+rVV10, optB88-vdW and RPBE are single points on those structures. optB88-vdW is close kin to rev-vdW-DF2, so their agreement shows little, and RPBE has no dispersion, so it binds large fragments too weakly. A star marks what is adsorbed. Each fragment is alone in its cell on a clean face, where a film that grows is crowded and rough. Energies are electronic, with no zero-point energy unless they say so. The slab is Al64Cu24, with its lowest 48 atoms held, in a cell of 1.46 nm² by 25 Å, with a dipole correction. Its k-mesh is 3×3 for structures and 3×3 for energies, which are extrapolated from a Gaussian smearing of 0.2 eV. Each energy had a search for lower electronic states. rev-vdW-DF2's also tested for a magnet, and the other methods have spin only where it found one. Free molecules and solids were relaxed in rev-vdW-DF2 too, in cells and meshes of their own, and each method has one cutoff for them and the slab. Atoms count as bonded within 1.22 times the sum of their covalent radii plus 0.1 Å, and hollows of different stacking aren't told apart. Wavenumbers are with the slab held still, so by the reduced mass the stretch of a bond to one of its atoms is too low, by up to about half where that atom is much the lighter.", "search": "The learned potential PET-MAD relaxed 112 starts, which were made by docking it at random sites. It then tried 64 changes to the lowest. Another learned potential relaxed 144 more starts. DFT relaxed 2 of the proposed structures.", "known_errors": ["Against 9 binding energies of H, O and small molecules on Ru, Rh and Ir, derived from measurements, the mean absolute error was 0.33 eV (29% of the mean size) in rev-vdW-DF2, 0.49 (43%) in r²SCAN+rVV10, 0.33 (29%) in optB88-vdW and 0.29 (25%) in RPBE. In rev-vdW-DF2, all of them were too strong. RPBE's error is mostly that of NH₃ and two alkanes, which it binds too weakly or not at all. In rev-vdW-DF2, 7 differences between them of over 0.2 eV (0.61 on average) were 25% off, and 100% had the right sign. So rev-vdW-DF2 missed our pass mark (0.2 eV and 25%, with differences under 50% off and 85% right in sign). Trends between faces are barely tested. No measured case had a halogen, a precursor or a large ligand, or was on Mo or a compound.", "A random 75 early fragments were searched again, about three times as hard and from another seed. In rev-vdW-DF2 that found a state over 0.1 eV lower (3% of a mean formation energy) in 6 of them, by at most 0.8 eV. The larger ones among them had had about 50 to 65 starts on PET-MAD, where later ones have 112."], "formation_energy_eV": {"reaction": "2 CH4(g) + PH3(g) → P(CH3)2* + 2.5 H2(g)", "rev-vdW-DF2": -0.22, "r²SCAN+rVV10": -0.18, "optB88-vdW": -0.26, "RPBE": 0.52, "range": "0.78 eV, 264% of their mean size (0.08 eV without RPBE)", "signs": "differ, but only by RPBE's"}, "in_rev-vdW-DF2": {"bonded": "P to 2 Al", "bonds_to_the_slab_Å": {"P5–Al(s)": [2.41, 2.45]}, "own_bonds_Å": {"C1–H2": 1.1, "C1–H3": 1.1, "C1–H4": 1.1, "C1–P5": 1.85, "P5–C6": 1.85, "C6–H7": 1.1, "C6–H8": 1.1, "C6–H9": 1.1}, "bader_charge_e": -0.79, "bader_charges_e": {"C1": -0.49, "H2": 0.02, "H3": 0.02, "H4": 0.02, "P5": 0.06, "C6": -0.49, "H7": 0.02, "H8": 0.02, "H9": 0.01}, "work_function_eV": {"clean": 4.06, "with_it": 3.65}, "largest_move_of_a_slab_atom_Å": 0.4, "wavenumbers_cm-1": "66 80 103 158 162 178 181 254 280 645 688 796 826 853 921 1248 1264 1395 1398 1407 1410 2927 2934 3008 3013 3015 3020", "poses_and_their_eV_above_it_on_the_structures_mesh": [["P to 2 Al", 0.0], ["P to 2 Al", 0.05]], "structure_Å": "C1 0.00 0.00 3.40; H2 0.90 0.25 3.98; H3 -0.87 -0.07 4.07; H4 0.16 -0.97 2.91; P5 -0.30 1.30 2.12; C6 -0.58 2.79 3.18; H7 -1.44 2.62 3.84; H8 0.32 2.99 3.79; H9 -0.78 3.66 2.55; Al(s) 1.32 1.68 0.32; Al(s) -1.69 0.80 0.21"}, "run_times": ["a search for a fragment's poses with the learned potential PET-MAD (97 atoms): 530 s on 16 vCPUs (AMD EPYC).", "relaxations with a learned potential, and not DFT (97 atoms): 27 s on one shared H100.", "rev-vdW-DF2 relaxation of a slab, 3 runs (88 to 97 atoms): 45 to 299 s each on 16 vCPUs (AMD EPYC, Intel Xeon).", "rev-vdW-DF2 single point on a slab, with a search for lower electronic states, 3 runs (88 to 97 atoms): 29 to 376 s each on 16 vCPUs (AMD EPYC).", "r²SCAN+rVV10 single point on a slab, with a search for lower electronic states, 2 runs (88 to 97 atoms): 112 to 191 s each on 16 vCPUs (AMD EPYC).", "optB88-vdW single point on a slab, with a search for lower electronic states, 2 runs (88 to 97 atoms): 32 to 74 s each on 16 vCPUs (AMD EPYC).", "RPBE single point on a slab, with a search for lower electronic states, 2 runs (88 to 97 atoms): 34 to 91 s each on 16 vCPUs (AMD EPYC).", "rev-vdW-DF2 force constants of an adsorbate by finite differences in the DFT code, 2 runs (97 atoms): 1,029 to 1,153 s each on 16 vCPUs (AMD EPYC)."]}